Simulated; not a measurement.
{"formula": "RaLaZnAmO5", "space_group": "Fmmm", "property": "relaxed structure and formation energy", "method": {"name": "r²SCAN", "program": "dft", "known_error": "On compounds of Pa to Cm in our tests, with or without rVV10, it missed over 50 measured formation enthalpies by 0.07 to 0.08 eV per atom and 147 volumes by 2.2% on average."}, "notes": ["DFT took every step of the relaxation. No distortion of lower symmetry was looked for, except any that an order of spins or orbitals brings, so the crystal may be unstable against one.", "The values with spin–orbit coupling rest on a further run, with no atom moved and the spins started along c. All the others leave it out. With Pa to Cm we haven't tested the coupling's effect on the formation energy against measurement, and it can differ much between functionals and between programs.", "The hull is built from a list of measured and predicted phases of these elements, in the same method. Most of those were relaxed by a learned potential and then loosely by DFT, which in a few left the potential's cell as it was.", "In our tests the cohesive energies of Th to Cm missed by up to 1 eV per atom.", "The density takes Am's mass number as 243.", "A label such as O1 counts that element's sites, in the structure's order.", "Our list of phases has no other structure of this formula, so none was compared.", "Nearly all the compounds of Am and Ra from which the hull is built are copies of like elements' compounds, so a missing competing phase is likelier than usual.", "A partly filled 5f shell has several states in r²SCAN, and a calculation can end in one that is up to 0.1 eV per atom above the lowest, with another gap and another ranking of the magnetic orders. In our tests against measurement, r²SCAN bound trivalent americium too weakly, by about 0.8 eV for each Am atom, and tetravalent by 0.4. So it can make americium divalent where it really isn't.", "The moments on americium are the spins alone, without the orbital moment. In trivalent americium, the usual kind, the orbital moment cancels the spin, so americium may really have no moment.", "Radium and americium have no stable isotopes, so this crystal is radioactive.", "Its two gaps alone don't show whether spin–orbit coupling has inverted the bands.", "With spin–orbit coupling a gap in r²SCAN is usually too narrow, unless the bands are inverted, so it needn't be nearer the real one than the gap without.", "r²SCAN can choose the wrong magnetic order, or give one to a crystal that really has none."], "caution": "Some of these results are doubtful; see the notes after them.", "values": {"formation_energy_eV_per_atom": -2.864, "energy_above_hull_meV_per_atom": 29, "cohesive_energy_eV_per_atom": 5.46, "band_gap_eV": 0.44, "gap_is_direct": true, "least_direct_gap_eV": 0.44, "density_g_per_cm3": 9.09, "volume_Å3_per_atom": 15.3, "magnetic_order": "ferromagnetic", "kind_of_order_is_decided_in_this_method": false, "net_moment_μB_per_formula_unit": 6.0, "formation_energy_with_spin_orbit_eV_per_atom": -2.881, "band_gap_with_spin_orbit_eV": 0.22, "dimensions_of_bonding": 3, "is_polar": false, "nearest_neighbours_Å": {"Zn–O": 1.95, "Am–O": 2.3, "La–O": 2.36, "Ra–O": 2.92}, "neighbours": {"Ra": "10 O (2 at 2.92, 4 at 2.98 and 4 at 2.99 Å)", "La": "8 O (2 at 2.36, 2 at 2.52 and 4 at 2.70 Å)", "Zn": "4 O (2 at 1.95 and 2 at 1.98 Å) [ZnO₄, with angles of 90, 91 and 120°]", "Am": "8 O (2 at 2.30, 2 at 2.54 and 4 at 2.68 Å)", "O1": "2 La at 2.52 Å, 2 Am at 2.54 Å and 2 Ra at 2.92 Å", "O2": "1 Zn at 1.95 Å, 1 La at 2.36 Å, 2 Am at 2.68 Å and 2 Ra at 2.98 Å", "O3": "1 Zn at 1.98 Å, 1 Am at 2.30 Å, 2 La at 2.70 Å and 2 Ra at 2.99 Å"}, "shortest_distances_of_other_pairs_Å": {"La–Zn": 3.38, "Zn–Am": 3.39, "Am–Am": 3.4, "Ra–Zn": 3.43, "La–La": 3.45, "La–Am": 3.57, "Ra–La": 3.86, "Ra–Am": 3.87}, "lowest_mixture_of_other_formulas": [{"formula": "RaLa2ZnO5", "space_group": "I4/mcm", "share_of_atoms": 0.5, "formation_energy_eV_per_atom": -3.03, "structure_is_by_analogy": true}, {"formula": "RaAmO3", "space_group": "R-3c", "share_of_atoms": 0.268, "formation_energy_eV_per_atom": -3.024, "structure_is_by_analogy": true}, {"formula": "Am2O3", "space_group": "Ia-3", "share_of_atoms": 0.144, "formation_energy_eV_per_atom": -3.215}, {"formula": "ZnO", "space_group": "P6_3mc", "share_of_atoms": 0.061, "formation_energy_eV_per_atom": -1.636, "structure_is_from": "the Materials Project"}, {"formula": "RaZn13", "space_group": "Fm-3c", "share_of_atoms": 0.027, "formation_energy_eV_per_atom": -0.175, "structure_is_by_analogy": true}], "energy_above_that_mixture_meV_per_atom": 29}, "structure": {"cell": {"a": 9.662, "b": 9.762, "c": 11.677}, "sites": [["Ra", "8f", 0.25, 0.25, 0.25], ["La", "8h", 0, 0.1766, 0], ["Zn", "8i", 0, 0, 0.2492], ["Am", "8g", 0.3241, 0, 0], ["O", "8e", 0.25, 0.25, 0], ["O", "16m", 0, 0.141, 0.3679], ["O", "16n", 0.1457, 0, 0.1304]], "relaxed_in": "r²SCAN", "before_relaxation": {"source": "a guess, made by putting other elements into another crystal's structure, with its cell estimated from like compounds, by learned potentials and a fit to DFT's volumes", "space_group": "Fmmm", "cell": {"a": 9.674, "b": 9.802, "c": 11.686}, "sites": [["Ra", "8f", 0.25, 0.25, 0.25], ["La", "8h", 0, 0.1741, 0], ["Zn", "8i", 0, 0, 0.2493], ["Am", "8g", 0.3261, 0, 0], ["O", "8e", 0.25, 0.25, 0], ["O", "16m", 0, 0.1421, 0.3683], ["O", "16n", 0.1493, 0, 0.1325]]}}, "notes_on_the_results": {"notes": ["Another state ties with parallel spins, which are shown by convention.", "Through its 10 O, Ra shares faces with 4 La and 4 Am, edges with 4 Ra and 4 Zn, and corners with 2 Ra, 4 La and 4 Am. Through its 8 O, La shares faces with 4 Ra, 1 La and 4 Am, edges with 2 Zn, and corners with 4 Ra, 2 La and 2 Zn. Through its 4 O, Zn shares edges with 4 Ra, 2 La and 2 Am, and corners with 2 La and 2 Am. Through its 8 O, Am shares faces with 4 Ra, 4 La and 1 Am, edges with 2 Zn, and corners with 4 Ra, 2 Zn and 2 Am.", "The formation energy is relative to bcc Ra, double hcp La, hcp Zn, distorted double hcp Am (antiferromagnetic in r²SCAN, unlike the real metal) and O₂ molecules.", "The relaxed crystal is itself among the listed phases, one built by analogy with a form of BaLaEuZnO₅.", "The magnetic order is undecided, since the lowest states are too close to rank with confidence.", "The gap depends on the order: in r²SCAN and on the same k-points, another state, with opposed spins and no net moment, has a gap that is 0.11 eV wider.", "A distortion to a lower symmetry shifts atoms by up to 0.04 Å, which is averaged out in the structure that is given. Before that averaging, Am has 8 O at 2.30 to 2.71 Å.", "The band gap is direct, at the zone-boundary point k = (0, 1, 0). Both edges of the gap belong to the majority spin. r²SCAN puts the filled 5f levels of americium too high and the empty ones too low, so the real gap may be much wider than r²SCAN's, as it was by 1.5 to 2 eV in our tests of three dioxides. Here k is in the reciprocal axes of the conventional cell."]}, "run_times": {"relaxation_and_ground_state": ["r²SCAN single point, 6 runs (18 atoms, spin-polarised): from 79 s (72 k-points, light settings) to 1.7 min (75 k-points, light settings) on 4 vCPUs (Intel Xeon), summing to 8.9 min.", "r²SCAN single point, 18 runs (spin-polarised): from 30 s (36 atoms, 36 k-points, light settings) to 5.9 min (36 atoms, 64 k-points, light settings) on 16 vCPUs (Intel Xeon), summing to 38 min.", "r²SCAN relaxation, 3 runs (spin-polarised): from 2.0 min (18 atoms, 75 k-points, 8 steps) to 14 min (36 atoms, 48 k-points, 9 steps) on 16 vCPUs (Intel Xeon), summing to 28 min.", "r²SCAN single point with band energies, 3 runs (18 atoms, spin-polarised): from 45 s (48 k-points, bands at 17 k-points) to 3.5 min (175 k-points, bands at 260 k-points) on 16 vCPUs (Intel Xeon), summing to 6.2 min.", "r²SCAN+SOC single point with band energies, 2 runs (18 atoms, 48 k-points): 4.9 min (bands at 17 k-points) and 31 min (with a search for the band edges over many further k-points) on 16 vCPUs (Intel Xeon).", "Together these used 29 vCPU-hours."]}}